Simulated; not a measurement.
{"formula": "Cs3NaNp2O9", "space_group": "P-3m1", "property": "refractive index and optical absorption", "method": {"name": "r²SCAN with spin–orbit coupling, by independent particles, with the shift that would give HSE06's gap without the coupling, and without excitons, local fields or phonons", "program": "dft", "known_error": "In our tests it missed 15 measured gaps of compounds of Tl, Pb or Bi by 0.4 eV on average, mostly too low, and eight refractive indices were 4% too high."}, "notes": ["Each transition is smeared by 0.1 eV, which limits how well an onset is placed.", "The remaining notes are on the crystal's structure and ground state.", "Where empty 5f levels set the gap, that in r²SCAN can be far narrower than a hybrid functional's, and we haven't tested it against measurement.", "With spin–orbit coupling a gap in r²SCAN is usually too narrow, so it needn't be nearer the real one than the gap without."], "caution": "Some of these results are doubtful; see the notes after them.", "values": {"refractive_index_at_long_wavelengths": 2.08, "electronic_permittivity": 4.32, "refractive_index_at_589_nm": 2.19, "refractive_index_at_589_nm_by_polarisation": {"across c": 2.19, "along c": 2.2}, "birefringence_at_long_wavelengths": 0.0, "birefringence_at_589_nm": 0.002, "abbe_number": null, "onset_of_direct_absorption_at_1_per_μm_eV": 2.51, "onset_above_band_gap_eV": 0.26, "onset_of_direct_absorption_at_10_per_μm_eV": 3.67, "direct_absorption_at_589_nm_per_μm": 0, "efficiency_of_an_ideal_solar_cell_0.5_μm_thick_by_direct_absorption_percent": 11.7}, "structure": {"cell": {"a": 6.277, "c": 7.759}, "sites": [["Cs", "1a", 0, 0, 0], ["Cs", "2d", "1/3", "2/3", 0.3513], ["Na", "1b", 0, 0, 0.5], ["Np", "2d", "1/3", "2/3", 0.8478], ["O", "3e", 0.5, 0, 0], ["O", "6i", 0.1888, 0.8112, 0.704]], "relaxed_in": "r²SCAN", "starting_structure": "a calculated one from the Alexandria database"}, "ground_state": {"method": "r²SCAN", "program": "dft", "energy_above_hull_meV_per_atom": 85, "magnetic_order": "none"}, "notes_on_the_results": {"notes": ["Every transition is moved up by 1.63 eV, which without the coupling would make the least direct gap 2.78 eV, as in HSE06. The coupling narrows r²SCAN's least direct gap by 0.53 eV, to 0.62 eV, which the shift makes 2.25 eV. It narrows r²SCAN's band gap by 0.53 eV, and the same change turns the 2.78 eV in HSE06 into 2.25 eV.", "The polarisations' onsets lie close together: their spread, from where one reaches 1 per μm to where all do, is 0.03 eV.", "Up to 9 eV, the mean ε₂, smoothed by 0.1 eV, has peaks of 1.1 at 3.2 eV, 3.4 at 4.5 eV, 3.7 at 6.6 eV and 5.3 at 8.5 eV.", "The mean index rises by 0.1404 from 656 to 486 nm, for an Abbe number of 8.5, which doesn't count, since the crystal absorbs at or near those wavelengths.", "Sunlight (AM1.5G) offers 9.8 mA/cm² above the band gap of 2.25 eV, of which a film 500 nm thick on a mirror, with no reflection at its front, absorbs 6.5. With only the radiative loss of a perfect absorber with that gap, a film's efficiency would be 11.7%. That is as uncertain as the absorption near the edge.", "Without the coupling, by the same functional and shift, absorption would reach 1 per μm at 3.01 eV, which is 0.23 eV above its band gap of 2.78 eV; the spread between polarisations would be 0.41 eV; the index at 589 nm would be 2.18; the Abbe number would be 12.9; a film's efficiency would be 4.1%.", "With an empty 5f shell, the real absorption can begin far under HSE06's gap. UO₃'s begins about 1 eV under it (Wei et al., Chem. Sci. 16, 6744, 2025), and uranyl salts absorb from 2.5 eV (Skrodzki et al., Sci. Rep. 8, 11629, 2018), though our HSE06 gives UO₂F₂ a gap of 5.0 eV. The shift exceeds the unshifted direct gap with the coupling, so the strength of the absorption near the edge is uncertain. r²SCAN misplaces the f levels of Np, so the transitions from or to them are unreliable.", "HSE06's own gap with the coupling is 2.09 eV, where this spectrum takes 2.25."]}, "run_times": {"this_property": ["HSE06 single point with band energies (15 atoms, 72 k-points, bands at 4 k-points): 99 s on 16 vCPUs (Intel Xeon).", "r²SCAN+SOC single point with band energies (15 atoms, 36 k-points, with a search for the band edges over many further k-points): 92 s on 16 vCPUs (Intel Xeon).", "r²SCAN+SOC single point with independent-particle optics (15 atoms, 144 k-points, 3,888-point k-mesh for the optics, 154 empty bands): 33 min on 32 vCPUs (Intel Xeon).", "r²SCAN single point with independent-particle optics (15 atoms, 144 k-points, 3,888-point k-mesh for the optics, 77 empty bands): 2.5 min on 16 vCPUs (Intel Xeon).", "r²SCAN single point with independent-particle optics (15 atoms, 100 k-points, 77 empty bands, k·p interpolation between the k-points): 5.6 min on 4 vCPUs (Intel Xeon).", "Together these used 20 vCPU-hours."]}}